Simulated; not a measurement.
{"step": "CH3CHC* → CH2CHC* + H*", "face": "Ru(10-11)", "about": "Part of a network of reactions for the thermal atomic layer deposition of Ru on itself. The slab was cut from the crystal at rev-vdW-DF2's lattice (a = 2.711, c = 4.276 Å), and is 6.5 Å thick, with its lowest 50% of atoms held. In rev-vdW-DF2 its surface energy is 10% above that of the lowest face that was tried, (0001). In rev-vdW-DF2's tests of this slab with Cl, CO and an adatom, a finer k-mesh than the energies' moved an energy of adsorption by up to 0.02 eV (1.0%), a wider cell (where the site was the same) by 0.008 eV (0.4%), and more held layers by 0.09 eV (4.8%), where the percentages are of those energies' mean size.", "method": "Plane-wave PAW DFT in our DFT code. rev-vdW-DF2 made the structures and vibrations, from starts that learned potentials proposed, and r²SCAN+rVV10, optB88-vdW and RPBE are single points on those structures. optB88-vdW is close kin to rev-vdW-DF2, so their agreement shows little, and RPBE has no dispersion, so it binds large fragments too weakly. A star marks what is adsorbed. Each fragment is alone in its cell on a clean face, where a film that grows is crowded and rough. Energies are electronic, with no zero-point energy unless they say so. The slab is Ru56, with its lowest 28 atoms held, in a cell of 0.93 nm² by 22.5 Å, with a dipole correction. Its k-mesh is 2×2 shifted for structures and 3×3 for energies, which are extrapolated from a Gaussian smearing of 0.2 eV. Each energy had a search for lower electronic states. rev-vdW-DF2's also tested for a magnet, and the other methods have spin only where it found one. Wavenumbers are with the slab held still, so by the reduced mass the stretch of a bond to one of its atoms is too low, by up to about half where that atom is much the lighter. Reactants and products are each at their lowest found, and apart, from runs that aren't among those timed here. Atoms count as bonded within 1.22 times the sum of their covalent radii plus 0.1 Å, and hollows of different stacking aren't told apart.", "search": "The learned potential PET-MAD began 18 scans and 40 guesses with the bonds half made, and refined the lowest, which it also tried at 24 other places. Another learned potential climbed from 32 copies of the lowest tops. DFT tried 3 of the lowest paths, and a lower one may exist. Moves between sites and conformers are taken to be faster than the step. One calculator jumped between all these structures, which is the likely cause of any warning on its trajectory's energy.", "known_errors": ["Against 15 barriers of small molecules on Ru, Rh, Ir and NiAl, derived from measurements (three are those of functionals that match molecular beams, one of them RPBE), the mean absolute error was 0.41 eV (46% of the mean size) in rev-vdW-DF2, 0.50 (55%) in r²SCAN+rVV10, 0.35 (39%) in optB88-vdW and 0.16 (18%) in RPBE. On average rev-vdW-DF2 put the 7 from the gas 0.56 eV (77%) too low, the 5 splittings on the surface 0.29 eV (31%) too low and the 3 recombinations 0.28 eV (22%) too high. In rev-vdW-DF2, 29 differences between them of over 0.2 eV (0.87 on average) were 58% off, and 86% had the right sign. So rev-vdW-DF2 missed our pass mark (0.2 eV and 25%, with differences under 50% off and 85% right in sign). RPBE met it. Trends between faces are barely tested. No measured case had a halogen, a precursor or a large ligand, or was on Mo or a silicide.", "A random 162 steps were searched again on PET-MAD alone, about three times as hard and from another seed. In rev-vdW-DF2 its top was over 0.1 eV lower (about 14% of a typical barrier) in 24, and that much higher in 11. Only 10 of the lower ones were converged saddles that lead to the products, and those were at most 0.5 eV lower.", "As a test of the program alone, VASP made r²SCAN+rVV10 single points on the same structures for 1099 steps of smaller fragments without spin. Its barriers differed from our DFT code's by a mean 0.004 eV (0.6% of their mean size), and by at most 0.03."], "outcome": "The top is a saddle that was converged on DFT's forces, with a negative curvature along its mode. DFT relaxations from its two sides gave the structures before and after it. Those could stop at 0.05 eV/Å, so either may be a shelf and no true minimum.", "top_above_the_reactants_eV": {"rev-vdW-DF2": 0.26, "r²SCAN+rVV10": 0.22, "optB88-vdW": 0.36, "RPBE": 0.4, "range": "0.18 eV, 58% of their mean size (0.14 eV without RPBE)"}, "reaction_energy_eV": {"rev-vdW-DF2": -0.44, "r²SCAN+rVV10": -0.6, "optB88-vdW": -0.29, "RPBE": -0.16, "range": "0.44 eV, 118% of their mean size (0.31 eV without RPBE)", "signs": "agree"}, "rates": {"about": "By transition-state theory, at kT/h over the highest in free energy of the top and the two sides, with no tunnelling, diffusion or count of equivalent paths. Where two fragments meet, a constant is per site, and is to be multiplied by both coverages. The adsorbate's atoms vibrate harmonically on a rigid slab, with imaginary modes and those under 50 cm⁻¹ raised to that, which understates the entropy of what is loosely bound.", "°C": [200, 300, 400], "forward": {"rev-vdW-DF2_zero_point_change_to_the_top_eV": -0.12, "rev-vdW-DF2_prefactor_over_the_top_at_300_°C_per_s": "1.8e+12", "log10_rate_constant_per_s": {"rev-vdW-DF2": [10.7, 11.0, 11.2], "r²SCAN+rVV10": [11.2, 11.4, 11.6], "optB88-vdW": [9.7, 10.2, 10.5], "RPBE": [9.3, 9.8, 10.2], "range": [1.9, 1.6, 1.4], "range_without_RPBE": [1.5, 1.2, 1.1]}}, "backward": {"rev-vdW-DF2_zero_point_change_to_the_top_eV": 0.03, "rev-vdW-DF2_prefactor_over_the_top_at_300_°C_per_s": "1.2e+13", "log10_rate_constant_per_s": {"rev-vdW-DF2": [5.2, 6.6, 7.6], "r²SCAN+rVV10": [4.1, 5.7, 6.8], "optB88-vdW": [5.8, 7.1, 8.0], "RPBE": [6.8, 7.9, 8.7], "range": [2.7, 2.2, 1.9], "range_without_RPBE": [1.7, 1.4, 1.2]}}}, "in_rev-vdW-DF2": {"apart": {"CH3CHC*": "C to 4 Ru; C to 1 Ru", "CH2CHC*": "C to 4 Ru; C to 1 Ru; C to 2 Ru", "H*": "H to 3 Ru"}, "along_the_path": {"before": {"eV_against_the_top_on_the_structures_mesh": -0.13, "parting_C4–H7_Å": 1.16, "bonded": "C to 4 Ru; C to 1 Ru (×2); H to 1 Ru"}, "top": {"eV_against_the_top_on_the_structures_mesh": 0.0, "parting_C4–H7_Å": 1.48, "bonded": "C to 4 Ru; C to 1 Ru (×2); H to 1 Ru"}, "after": {"eV_against_the_top_on_the_structures_mesh": -0.54, "parting_C4–H7_Å": 2.46, "bonded": "C to 4 Ru; C to 1 Ru (×2); H to 3 Ru"}}, "at_the_top": {"bonds_to_the_slab_Å": {"C1–Ru(s)": [2.04, 2.06, 2.22, 2.38], "C2–Ru(s)": [2.19], "C4–Ru(s)": [2.25], "H7–Ru(s)": [1.73]}, "own_bonds_Å": {"C1–C2": 1.43, "C2–H3": 1.1, "C2–C4": 1.46, "C4–H5": 1.09, "C4–H6": 1.09}, "bader_charge_e": -0.58, "bader_charges_e": {"C1": -0.54, "C2": -0.1, "H3": 0.06, "C4": -0.09, "H5": 0.07, "H6": 0.06, "H7": -0.03}, "work_function_eV": {"clean": 5.2, "with_it": 4.52}, "d_band_centre_of_the_bonded_atoms_when_clean_eV": -1.38, "largest_move_of_a_slab_atom_Å": 0.2, "wavenumbers_cm-1": "847i 111 218 264 336 380 416 479 576 836 895 997 1077 1125 1175 1319 1406 1684 2984 2997 3078", "structure_Å": "C1 0.00 0.00 0.94; C2 -0.18 1.00 1.94; H3 0.68 1.55 2.35; C4 -1.52 1.34 2.42; H5 -2.18 0.50 2.64; H6 -1.56 2.15 3.15; H7 -2.42 2.02 1.47; Ru(s) 1.32 1.56 -0.27; Ru(s) 1.30 -1.12 -0.20; Ru(s) -1.33 1.61 0.19; Ru(s) -1.36 -1.23 0.04"}}, "run_times": ["a search for a fragment's poses with the learned potential PET-MAD (63 atoms): 250 s on 16 vCPUs (AMD EPYC).", "a search for a step's saddles with the learned potential PET-MAD (63 atoms): 962 s on 16 vCPUs (AMD EPYC).", "rev-vdW-DF2 search for a saddle and its ends in our DFT code, with the learned potential PET-MAD choosing the steps (63 atoms): 637 s on 16 vCPUs (Intel Xeon).", "rev-vdW-DF2 relaxation of a slab in our DFT code (56 atoms): 27 s on 16 vCPUs (AMD EPYC).", "rev-vdW-DF2 single point on a slab in our DFT code, with a search for lower electronic states, 3 runs (56 to 63 atoms): 19 to 622 s each on 16 vCPUs (AMD EPYC, Intel Xeon).", "r²SCAN+rVV10 single point on a slab in our DFT code, with a search for lower electronic states, 2 runs (56 to 63 atoms): 134 to 242 s each on 16 vCPUs (AMD EPYC, Intel Xeon).", "optB88-vdW single point on a slab in our DFT code, with a search for lower electronic states, 2 runs (56 to 63 atoms): 34 to 45 s each on 16 vCPUs (AMD EPYC).", "RPBE single point on a slab in our DFT code, with a search for lower electronic states, 2 runs (56 to 63 atoms): 42 to 65 s each on 16 vCPUs (AMD EPYC, Intel Xeon).", "searches for saddles and their ends with a learned potential, and not DFT (63 atoms): 15 s on one shared H100.", "rev-vdW-DF2 force constants of an adsorbate by finite differences in our DFT code, 2 runs (63 atoms): 229 to 279 s each on 16 vCPUs (AMD EPYC, Intel Xeon)."]}